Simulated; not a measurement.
{"formula": "CsKIBr", "space_group": "R3m", "property": "effective masses", "method": {"name": "r²SCAN+rVV10 without spin–orbit coupling or phonons, as the bare bands' conductivity masses, averaged over each edge's carriers at 300 K", "program": "The DFT code and BoltzTraP2 26.3.1", "known_error": "We have no test on bands as narrow as its holes', whose masses depend strongly on the functional, and whose real carriers often hop as small polarons, while in our tests the electrons' masses of 12 semiconductors were 8% off HSE06's."}, "notes": ["A carrier's mass is the harmonic mean over directions.", "The distance to the next band is the least at one k-point, among the states within 0.1 eV of the edge.", "Spin–orbit coupling on its heavy atoms can change the masses markedly.", "Spin–orbit coupling splits a degenerate valence top, and can make the holes' density-of-states mass lighter.", "The remaining notes are on the crystal's structure and ground state.", "The gap of a halide in r²SCAN+rVV10 is typically 25 to 35% too narrow, by our tests.", "With spin–orbit coupling a gap in r²SCAN+rVV10 is usually too narrow, so it needn't be nearer the real one than the gap without."], "values": {"electron_mass_mₑ": 0.38, "electron_masses_by_direction_mₑ": {"in the ab plane": 0.38, "along c": 0.37}, "electron_density_of_states_mass_mₑ": 0.37, "effective_density_of_conduction_states_at_300_K_per_cm3": 5.7e+18, "conduction_bottom_at": "Γ", "distance_to_the_next_conduction_band_eV": 1.55, "hole_mass_mₑ": 3.7, "hole_masses_by_direction_mₑ": {"in the ab plane": 2.6, "along c": 19}, "hole_density_of_states_mass_mₑ": 5.8, "effective_density_of_valence_states_at_300_K_per_cm3": 3.5e+20, "valence_top_at": "Γ", "distance_to_the_next_valence_band_eV": 0.0}, "structure": {"cell": {"a": 4.981, "c": 24.999}, "sites": [["Cs", "3a", 0, 0, 0], ["K", "3a", 0, 0, 0.4885], ["I", "3a", 0, 0, 0.235], ["Br", "3a", 0, 0, 0.7531]], "relaxed_in": "r²SCAN+rVV10", "starting_structure": "a calculated one from the Alexandria database"}, "ground_state": {"method": "r²SCAN+rVV10", "program": "dft", "energy_above_hull_meV_per_atom": 41, "magnetic_order": "none"}, "notes_on_the_results": {"notes": ["Two bands meet at the valence top, to within 5 meV."]}, "run_times": {"this_property": ["r²SCAN+rVV10 single point with band energies, 4 runs (4 atoms, 50 k-points): from 7 s (bands at 18 k-points) to 15 s (bands at 179 k-points) on 4 vCPUs (Intel Xeon), summing to 41 s.", "r²SCAN+rVV10 single point with band energies, 2 runs (4 atoms, 50 k-points, bands at 320 k-points): 8 to 9 s each on 16 vCPUs (Intel Xeon).", "BoltzTraP2, band interpolation and Boltzmann transport (4 atoms, 4 bands, 294 irreducible k-points): 13 s on 4 vCPUs (Intel Xeon).", "Together these used 8.1 vCPU-minutes."]}}